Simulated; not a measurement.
{"step": "AlI3* → AlI2* + I*", "covered_by": "(Cp)*, 6 in the cell, or 3.0 a nm²", "abbreviations": {"Cp": "cyclopentadienyl, C5H5"}, "face": "Al₃Sc(111)", "about": "Part of a network of reactions for the thermal atomic layer deposition of Al3Sc on itself. The slab was cut from the crystal at rev-vdW-DF2's lattice (a = 4.094 Å), and is 7.3 Å thick, with its lowest 50% of atoms held and Al and Sc outermost. In rev-vdW-DF2 it had the lowest surface energy of 9 endings of 5 low-index faces that aren't polar, each in its smallest cell, at chemical potentials midway between those of the film's equilibria with its two neighbouring solids. In rev-vdW-DF2's tests of this slab with Cl, CO and an adatom, a finer k-mesh than the energies' moved an energy of adsorption by up to 0.03 eV (2.3%), a wider cell (where the site was the same) by 0.04 eV (2.8%), and more held layers by 0.11 eV (7.6%), where the percentages are of those energies' mean size.", "method": "Plane-wave PAW DFT in our DFT code. rev-vdW-DF2 made the structures and vibrations, from starts that learned potentials proposed, and r²SCAN+rVV10, optB88-vdW and RPBE are single points on those structures. optB88-vdW is close kin to rev-vdW-DF2, so their agreement shows little. RPBE has no dispersion, so it binds large fragments too weakly, to the slab and to each other. A star marks what is adsorbed. Energies are electronic, with no zero-point energy unless they say so. PET-MAD ran with D3 dispersion. The slab is Al84Sc28, with its lowest 56 atoms held, in a cell of 2.03 nm² by 27.5 Å, with a dipole correction. Its k-mesh is 2×2 shifted for structures and 2×2 shifted for energies, which are extrapolated from a Gaussian smearing of 0.2 eV. Each energy had a search for lower electronic states. rev-vdW-DF2's also tested for a magnet, and the other methods have spin only where it found one. In a bond or a structure the slab's atoms are marked (s) and the layer's (l), and z is from the slab's highest atom under the layer alone. Atoms count as bonded within 1.22 times the sum of their covalent radii plus 0.1 Å, and hollows of different stacking aren't told apart. Wavenumbers are with the slab held still, so by the reduced mass the stretch of a bond to one of its atoms is too low, by up to about half where that atom is much the lighter. The layer is held still too, so the stretch of a heavy atom's bond to one of its light atoms can be several times too low. The layer's copies are spectators, and whatever the equation names is added to them. Every structure has that same count, which stay whole on the slab but are arranged anew, and its energy is taken against the layer alone, as its own search arranged it, which needn't be the lowest way. What is added can squeeze the spectators into the rest of a small cell, which can cost more than on a wide face at this coverage. Only a metal atom that is added, bare or in a complex, may bond to spectators, and not if one of its ligands is their like. Any other bond to one counts as another species, and so as another step. Whether such a layer would form, or last at a process's temperature, isn't tested here. Each reactant and product is at its lowest found, in a cell of its own with the whole layer. But AlI3* was sought by landing the free molecule, so a lower form may lie behind a barrier. A path may pass through such a form, and the values still count from the given one.", "the_layer_alone_in_rev-vdW-DF2": {"copies_by_their_bonds": {"C to 1 Sc (×5)": 6}, "it_rebuilds_the_face": "It moves atoms of the slab by up to about 1.3 Å."}, "search": "The learned potential PET-MAD began 18 scans and 40 guesses with the bonds half made, tried tops in 80 further arrangements of the spectators, and refined the lowest. DFT tried 4 of its lowest paths, and a lower one may exist. Moves between sites, of the spectators too, are taken to be faster than the step.", "known_errors": ["Against 15 barriers of small molecules on Ru, Rh, Ir and NiAl, derived from measurements (three are those of functionals that match molecular beams, one of them RPBE), the mean absolute error was 0.41 eV (46% of the mean size) in rev-vdW-DF2, 0.50 (55%) in r²SCAN+rVV10, 0.35 (39%) in optB88-vdW and 0.16 (18%) in RPBE. On average rev-vdW-DF2 put the 7 from the gas 0.56 eV (77%) too low, the 5 splittings on the surface 0.29 eV (31%) too low and the 3 recombinations 0.28 eV (22%) too high. In rev-vdW-DF2, 29 differences between them of over 0.2 eV (0.87 on average) were 58% off, and 86% had the right sign. So rev-vdW-DF2 missed our pass mark (0.2 eV and 25%, with differences under 50% off and 85% right in sign). RPBE met it. Trends between faces are barely tested. No measured case had a halogen, a precursor or a large ligand, or was on Mo or a silicide.", "In all 26 whole reactions that were checked against tabulated enthalpies (of metal halides, carbonyls and RuO₄), all four methods put the way from the gaseous precursor to the film too far uphill, by a mean 1.6 to 1.9 eV a molecule (47% to 57% of the mean size). Their spread doesn't show this error, and how it's shared among the steps is unknown.", "That check is of clean faces. Among spectators only two values were checked, water's binding among O on Ru and CO's barrier to burning among O on Rh (with 0.44 of a layer, against the measured 0.5), and the mean absolute error was 0.18 eV (20% of the mean size) in rev-vdW-DF2, 0.33 (37%) in r²SCAN+rVV10, 0.18 (21%) in optB88-vdW and 0.27 (30%) in RPBE. These are too few for a pass.", "A lower arrangement may exist. A fragment that is no step's reactant has seldom had such a start.", "Of 161 random states and tops on covered faces, a search twice as long from another seed found one lower by over 0.1 eV for 29 (18%), by 1.12 eV at most, and only a higher one for 25. It found one for 1 of the 2 that had none.", "In 14 random cases with no spin in the narrower cells, VASP's r²SCAN+rVV10 gave the saddles' heights over their two ends within 0.008 eV of this program's on average (1.0% of their mean size), and 0.04 eV at worst."], "outcome": "The top is a saddle that was converged on DFT's forces, with a negative curvature along its mode. DFT relaxations from its two sides gave the structures before and after it. Those could stop at 0.05 eV/Å, so either may be a shelf and no true minimum.", "top_above_the_reactants_eV": {"covered": {"r²SCAN+rVV10": 0.57, "optB88-vdW": 0.47, "RPBE": 0.23}, "clean": {"rev-vdW-DF2": 0.19, "r²SCAN+rVV10": 0.18, "optB88-vdW": 0.2, "RPBE": 0.14}}, "top_above_the_free_molecule_eV": {"covered": {"r²SCAN+rVV10": -0.59, "optB88-vdW": -0.76, "RPBE": 0.33, "signs": "differ, but only by RPBE's"}, "clean": {"rev-vdW-DF2": -2.34, "r²SCAN+rVV10": -2.35, "optB88-vdW": -2.35, "RPBE": -1.13}}, "rise_of_the_top_from_the_clean_face_eV": {"r²SCAN+rVV10": 1.76, "optB88-vdW": 1.59, "RPBE": 1.47, "signs": "agree"}, "rates": {"about": "By transition-state theory, at kT/h over the highest in free energy of the top and the two sides, with no tunnelling, diffusion or count of equivalent paths. Where two fragments meet, a constant is per site, and is to be multiplied by both coverages. The adsorbate's atoms vibrate harmonically on a rigid slab, with imaginary modes and those under 50 cm⁻¹ raised to that, which understates the entropy of what is loosely bound. They leave out the layer's own vibrations and the entropy of its arrangements. The products apart have no energy here, so no rise to them is counted.", "°C": [200, 300, 400], "forward": {"rev-vdW-DF2_zero_point_change_to_the_top_eV": -0.01, "rev-vdW-DF2_prefactor_over_the_top_at_300_°C_per_s": "3.7e+12", "log10_rate_constant_per_s": {"rev-vdW-DF2": [7.3, 8.3, 8.9], "r²SCAN+rVV10": [6.6, 7.6, 8.4], "optB88-vdW": [7.6, 8.5, 9.1], "RPBE": [10.2, 10.6, 10.9], "range": [3.6, 3.0, 2.5], "range_without_RPBE": [1.0, 0.9, 0.7]}}, "from_the_gas": {"about": "Of an ideal gas that is trapped at every collision, and then either leaves or takes this step, on 15 sites a nm². It assumes a free way to where the path begins, which may be a ready hole in the layer, so the real chance may be orders of magnitude lower.", "collisions_per_site_and_s_at_10_Pa": [4000.0, 3600.0, 3400.0], "log10_chance_per_collision_if_the_way_in_is_free": {"rev-vdW-DF2": [-0.1, -0.3, -0.8], "r²SCAN+rVV10": [-0.1, -0.4, -0.8], "optB88-vdW": [0.0, 0.0, -0.1], "RPBE": [-9.1, -8.3, -7.7], "range": [9.1, 8.3, 7.6], "range_without_RPBE": [0.1, 0.4, 0.7]}}}, "in_rev-vdW-DF2": {"apart": {"AlI3*": "I to 1 Sc; Al to a spectator's C"}, "along_the_path": {"before": {"eV_against_the_top_on_the_structures_mesh": -0.42, "parting_Al1–I3_Å": 2.71, "bonded": "I to 1 Sc; Al to a spectator's C"}, "top": {"eV_against_the_top_on_the_structures_mesh": 0.0, "parting_Al1–I3_Å": 3.99, "bonded": "I to 1 Sc; Al to a spectator's C (×2)"}, "after": {"eV_against_the_top_on_the_structures_mesh": -0.13, "parting_Al1–I3_Å": 5.66, "bonded": "I to 1 Sc; Al to a spectator's C (×2)"}}, "at_the_top": {"bonds_to_the_slab_Å": {"I3–Sc(s)": [2.88]}, "own_bonds_Å": {"Al1–I2": 2.48, "Al1–I4": 2.48}, "bader_charge_e": 0.05, "bader_charges_e": {"Al1": 2.08, "I2": -0.7, "I3": -0.65, "I4": -0.69}, "work_function_eV": {"the_layer_alone": 4.02, "with_it": 4.33}, "wavenumbers_cm-1": "17i 17 19 28 32 45 63 75 106 127 400 422", "to_the_nearest_spectators_Å": ["Al1–C(l) 2.01", "Al1–C(l) 2.43", "I3–H(l) 3.09", "I3–H(l) 3.60"], "structure_Å": "Al1 0.00 0.00 4.10; I2 1.90 0.86 5.44; I3 0.23 3.24 1.78; I4 -2.30 -0.08 5.00; Sc(s) 0.31 3.42 -1.09; C(l) 0.47 -0.62 2.25; C(l) 0.80 -1.93 2.85; H(l) -2.58 2.00 1.39; H(l) 3.36 5.00 1.52"}}, "notes": ["AlI3* is bound differently on the clean face (Al to 2 Al and 1 Sc; I to 1 Sc (×3)), so the two faces' values are of unlike states.", "Some of the clean face's values are from a cell of another width.", "The two faces' tops are bound in unlike ways, so their difference includes a change of path."], "doubts": ["The barrier to getting through the layer from the gas has no estimate here, and may be what limits this step.", "Some of these results are doubtful; see the notes after them."], "notes_on_the_results": {"doubts": ["In rev-vdW-DF2 1 of 5 starts of AlI3* didn't stay as they were. The lowest of those became AlI* + 2 I*, 0.47 eV below the given state, which may be short-lived."]}, "run_times": ["a search for a fragment's layers with the learned potential PET-MAD (192 atoms): 4,096 s on 16 vCPUs (AMD EPYC).", "anneals by molecular dynamics, and relaxations with a learned potential, and not DFT (172 atoms): 144 s on one shared H100.", "relaxations with a learned potential, and not DFT (172 atoms): 4 s on one shared H100.", "rev-vdW-DF2 relaxation of a slab in our DFT code, 5 runs (172 atoms): 231 to 1,684 s each on 16 vCPUs (AMD EPYC, Intel Xeon).", "rev-vdW-DF2 single point on a slab in our DFT code, with a search for lower electronic states, 4 runs (172 to 176 atoms): 137 to 270 s each on 16 vCPUs (AMD EPYC, Intel Xeon).", "a search for a fragment's poses with the learned potential PET-MAD (116 atoms): 979 s on 16 vCPUs (AMD EPYC).", "a search for a step's saddles with the learned potential PET-MAD, 2 runs (116 to 176 atoms): 1,966 to 3,148 s each on 16 vCPUs (Intel Xeon).", "a search for a fragment's poses among spectators with the learned potential PET-MAD (176 atoms): 4,209 s on 16 vCPUs (Intel Xeon).", "rev-vdW-DF2 search for a saddle and its ends in our DFT code, with the learned potential PET-MAD choosing the steps (176 atoms): 2,541 s on 16 vCPUs (Intel Xeon).", "r²SCAN+rVV10 single point on a slab in our DFT code, with a search for lower electronic states, 2 runs (172 to 176 atoms): 147 to 335 s each on 16 vCPUs (AMD EPYC, Intel Xeon).", "optB88-vdW single point on a slab in our DFT code, with a search for lower electronic states, 2 runs (172 to 176 atoms): 63 to 112 s each on 16 vCPUs (AMD EPYC, Intel Xeon).", "RPBE single point on a slab in our DFT code, with a search for lower electronic states, 2 runs (172 to 176 atoms): 30 to 45 s each on 16 vCPUs (AMD EPYC).", "rev-vdW-DF2 force constants of an adsorbate by finite differences in our DFT code (176 atoms): 592 s on 16 vCPUs (AMD EPYC)."]}